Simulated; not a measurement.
{"formula": "Pd2Si", "space_group": "P-62m", "property": "Bader charges", "method": {"name": "r²SCAN, with Bader's analysis of the density", "program": "our DFT code", "known_error": "In our tests on over 100 crystals, our DFT code's and VASP's mean charges of an element differed by 0.01 e in the median, and by about 0.3 e at most, in perchlorates, where our DFT code's match a calculation with all the electrons."}, "notes": ["Sites are numbered by element in the order of the structure's list, and are given only where an element's atoms differ by 0.05 e or more.", "A Bader charge is not an oxidation state: in a salt it's usually smaller, and in an alloy it also counts how the atoms share the space.", "Our own script averages the atoms' charges, and gives any maximum of the density on a bond between two like atoms of a non-metal or metalloid to those atoms.", "Electrons between the atoms, as in an electride, count as an atom's unless the density has a maximum there."], "values": {"mean_charges_e": {"Pd": -0.39, "Si": 0.77}, "charges_of_unlike_sites_e": {"Pd1": -0.24, "Pd2": -0.54, "Si1": 0.83, "Si2": 0.75}, "mean_basin_volumes_Å3": {"Pd": 15.8, "Si": 10.8}}, "structure": {"cell": {"a": 6.464, "c": 3.509}, "sites": [["Pd", "3f", 0.3937, 0, 0], ["Pd", "3g", 0.7354, 0, 0.5], ["Si", "1a", 0, 0, 0], ["Si", "2d", "1/3", "2/3", 0.5]], "relaxed_in": "r²SCAN", "starting_structure": "a measured one from the Crystallography Open Database"}, "ground_state": {"method": "r²SCAN", "program": "our DFT code", "energy_above_hull_meV_per_atom": 0, "magnetic_order": "none"}, "run_times": {"this_property": ["Our DFT code, r²SCAN single point with Bader charges (9 atoms, 896 k-points): 19 s on 4 vCPUs (AMD EPYC)."]}}